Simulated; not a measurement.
{"formula": "LaRu2SnP", "space_group": "P4/nmm", "property": "Mössbauer parameters", "of": {"nucleus": "99Ru"}, "method": {"name": "r²SCAN", "program": "dft", "known_error": "In our tests its isomer shifts missed 11 measured ones by 0.06 mm/s on average, of a range of 1.9."}, "notes": ["The parameters are for atoms at rest. Velocities are for the γ ray of 89.4 keV. The coupling is eQVzz, for the excited level's tabulated quadrupole moment Q of +231 mb (Stone, IAEA, INDC(NDS)-0833, 2021). A site's number counts its element's sites in the structure's order.", "The isomer shift is against Ru metal, from the density at the nucleus by a straight line that is fitted to the measured shifts of 11 sites. Four of those are complex ions, which we calculated in salts of our own choice. We haven't compared this nucleus's calculated couplings with measured ones.", "Spin–orbit coupling is left out, which can move the gradients at and beside Sn. In our tests it moved some heavy elements' by next to nothing, and Bi's in Bi₂Se₃ by over half."], "structure": {"origin_choice": 2, "cell": {"a": 4.253, "c": 10.386}, "sites": [["La", "2c", 0.25, 0.25, 0.2356], ["Ru", "2a", 0.75, 0.25, 0], ["Ru", "2c", 0.25, 0.25, 0.664], ["Sn", "2b", 0.75, 0.25, 0.5], ["P", "2c", 0.25, 0.25, 0.8889]], "relaxed_in": "r²SCAN", "starting_structure": "a calculated one from the Open Quantum Materials Database"}, "values": {"sites": {"Ru1": {"isomer_shift_mm_per_s": -0.45, "quadrupole_coupling_mm_per_s": 0.23, "Vzz_1e21_V_per_m2": 2.97, "asymmetry": 0, "Vzz_axis": "along c"}, "Ru2": {"isomer_shift_mm_per_s": -0.29, "quadrupole_coupling_mm_per_s": -0.4, "Vzz_1e21_V_per_m2": -5.1, "asymmetry": 0, "Vzz_axis": "along c (towards a neighbouring P)"}}, "mean_isomer_shift_mm_per_s": -0.37}, "ground_state": {"method": "r²SCAN", "program": "dft", "energy_above_hull_meV_per_atom": 56, "magnetic_order": "none"}, "notes_on_the_results": {"notes": ["By Löwdin's projections, Ru1's d orbitals hold 7.49 electrons, and dxy + dx²−y² − (dxz + dyz)/2 − dz² is −0.36, with z along the axis of Vzz; Ru2's d orbitals hold 7.63 electrons, and dxy + dx²−y² − (dxz + dyz)/2 − dz² is +0.15, with z along the axis of Vzz. These counts move charge from anions to cations, so they compare only between sites with like neighbours, and to about 0.03 electron. A positive imbalance makes Vzz more positive, but uneven p orbitals, which aren't counted, often outweigh it."]}, "run_times": {"this_property": ["r²SCAN single point with electric field gradients (10 atoms, 2,250 k-points): 19 s on 16 vCPUs (AMD EPYC).", "r²SCAN single point with electric field gradients (10 atoms, 968 k-points): 28 s on 4 vCPUs (AMD EPYC).", "r²SCAN single point (10 atoms, 486 k-points): 27 s on 4 vCPUs (AMD EPYC).", "Together these used 8.7 vCPU-minutes."]}}